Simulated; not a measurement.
{"formula": "Rb4PoS", "space_group": "R-3m", "property": "relaxed structure and formation energy", "method": {"name": "r²SCAN+rVV10", "program": "our DFT code", "known_error": "On compounds with a large volume per atom in our tests, it missed measured formation enthalpies by 0.06 eV per atom and volumes by 1.7% on average."}, "notes": ["A learned potential took the relaxation's first steps, and DFT finished it. No distortion of lower symmetry was looked for, except any that an order of spins or orbitals brings, so the crystal may be unstable against one.", "The values with spin–orbit coupling rest on a further run, with no atom moved. All the others leave it out. In our tests on six compounds, our DFT code and VASP differed by 0.01 eV per atom on average in the coupling's effect on the formation energy.", "The hull is built from a list of measured and predicted phases of these elements, in the same method. Most of those were relaxed by a learned potential and then loosely by DFT, which in a few left the potential's cell as it was.", "Without spin–orbit coupling, which lowers free atoms of Tl, Pb, Bi and Po, the cohesive energy is too high.", "The density takes Po's mass number as 209.", "A label such as Rb1 counts that element's sites, in the structure's order.", "Our list of phases has no other structure of this formula, so none was compared.", "Nearly all the compounds of Po from which the hull is built are copies of like elements' compounds, so a missing competing phase is likelier than usual.", "Polonium has no stable isotope, so this crystal is radioactive.", "Without spin–orbit coupling, the gap in r²SCAN+rVV10 of a compound of Pb, Bi or Po can be far wider than the real one, as it is in PbTe and Bi₂Te₃.", "With spin–orbit coupling a gap in r²SCAN+rVV10 is usually too narrow, so it needn't be nearer the real one than the gap without."], "values": {"formation_energy_eV_per_atom": -1.117, "energy_above_hull_meV_per_atom": 30, "cohesive_energy_eV_per_atom": 2.59, "band_gap_eV": 1.74, "gap_is_direct": false, "least_direct_gap_eV": 1.82, "density_g_per_cm3": 3.54, "volume_Å3_per_atom": 45.63, "magnetic_order": "none", "formation_energy_with_spin_orbit_eV_per_atom": -1.085, "band_gap_with_spin_orbit_eV": 1.28, "least_direct_gap_with_spin_orbit_eV": 1.28, "dimensions_of_bonding": 3, "is_polar": false, "nearest_neighbours_Å": {"Rb–S": 3.3, "Rb–Po": 3.63}, "neighbours": {"Rb1": "3 S at 3.47 Å and 1 Po at 3.77 Å [RbS₃, with angles of 113°]", "Rb2": "1 S at 3.30 Å and 3 Po at 3.63 Å", "Po": "8 Rb (6 at 3.63 and 2 at 3.77 Å) [cube]", "S": "8 Rb (2 at 3.30 and 6 at 3.47 Å) [SRb₈ cube]"}, "shortest_distances_of_other_pairs_Å": {"Rb–Rb": 3.85}, "lowest_mixture_of_other_formulas": [{"formula": "Rb2S", "space_group": "Fm-3m", "share_of_atoms": 0.5, "formation_energy_eV_per_atom": -1.227, "structure_is_from": "the Materials Project"}, {"formula": "Rb2Po", "space_group": "Pnma", "share_of_atoms": 0.5, "formation_energy_eV_per_atom": -1.068, "structure_is_by_analogy": true}], "energy_above_that_mixture_meV_per_atom": 30}, "structure": {"cell": {"a": 5.781, "c": 28.379}, "sites": [["Rb", "6c", 0, 0, 0.1329], ["Rb", "6c", 0, 0, 0.3836], ["Po", "3a", 0, 0, 0], ["S", "3b", 0, 0, 0.5]], "relaxed_in": "r²SCAN+rVV10", "before_relaxation": {"source": "a guess, made by putting other elements into another crystal's structure, with its cell estimated from like compounds, by learned potentials and a fit to DFT's volumes", "space_group": "R-3m", "cell": {"a": 5.796, "c": 28.487}, "sites": [["Rb", "6c", 0, 0, 0.131], ["Rb", "6c", 0, 0, 0.3821], ["Po", "3a", 0, 0, 0], ["S", "3b", 0, 0, 0.5]]}}, "notes_on_the_results": {"notes": ["The formation energy is relative to bcc Rb, simple cubic Po and orthorhombic S₈.", "The relaxed crystal is itself among the listed phases, one built by analogy with a form of Rb₄TeS.", "No moments survive from a start with parallel spins.", "The band gap is indirect, from the zone-boundary point k = (0, 0.5, 1) to Γ. The least direct gap lies at Γ. Here k is in the reciprocal axes of the conventional cell."]}, "run_times": {"relaxation_and_ground_state": ["The learned potential PET-MAD, first guess at the structure, which DFT may not use (6 atoms): 13 s on 4 vCPUs (AMD EPYC).", "Our DFT code, r²SCAN+rVV10 single point, 2 runs (6 atoms): 17 s (25 k-points) and 36 s (32 k-points, spin-polarised) on 4 vCPUs (Intel Xeon).", "Our DFT code, r²SCAN+rVV10 relaxation (6 atoms, 32 k-points, 12 steps): 2.9 min on 4 vCPUs (Intel Xeon).", "Our DFT code, r²SCAN+rVV10 relaxation (6 atoms, 196 k-points, 2 steps): 15 s on 16 vCPUs (Intel Xeon).", "Our DFT code, r²SCAN+rVV10 single point with band energies, 2 runs (6 atoms, 32 k-points): 18 s (bands at 19 k-points) and 22 s (bands at 40 k-points) on 4 vCPUs (Intel Xeon).", "Our DFT code, r²SCAN+rVV10+SOC single point with band energies (6 atoms, 25 k-points, bands at 9 k-points): 64 s on 4 vCPUs (Intel Xeon).", "Our DFT code, r²SCAN+rVV10+SOC single point with band energies (6 atoms, 25 k-points, with a search for the band edges over many further k-points): 64 s on 16 vCPUs (Intel Xeon).", "Together these used 44 vCPU-minutes."]}}